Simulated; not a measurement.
{"formula": "CsTlGeOSe2", "space_group": "C2/m", "property": "effective masses", "method": {"name": "r²SCAN+rVV10 without spin–orbit coupling or phonons, as the bare bands' conductivity masses, averaged over each edge's carriers at 300 K", "program": "The DFT code and BoltzTraP2 26.3.1", "known_error": "In our tests against HSE06 with spin–orbit coupling, r²SCAN's mean masses were 8% off for the electrons of 12 semiconductors and 13% off for the holes of nine, which were mostly too light."}, "notes": ["A carrier's mass is the harmonic mean over directions.", "The distance to the next band is the least at one k-point, among the states within 0.1 eV of the edge.", "Spin–orbit coupling on its heavy atoms can change the masses markedly.", "Coordinates of k are in the reciprocal axes of the conventional cell.", "The remaining notes are on the crystal's structure and ground state.", "The gap in r²SCAN+rVV10 is typically 20 to 30% too narrow, by our tests.", "With spin–orbit coupling a gap in r²SCAN+rVV10 is usually too narrow, so it needn't be nearer the real one than the gap without."], "structure": {"cell": {"a": 13.534, "b": 6.807, "c": 10.24, "beta": 131.32}, "sites": [["Cs", "4i", 0.104, 0, 0.8849], ["Tl", "4i", 0.2737, 0, 0.3779], ["Ge", "4i", 0.43, 0, 0.8292], ["O", "4g", 0, 0.3139, 0], ["Se", "4i", 0.2048, 0, 0.6217], ["Se", "4i", 0.462, 0, 0.2744]], "relaxed_in": "r²SCAN+rVV10", "starting_structure": "a calculated one from the Open Quantum Materials Database"}, "values": {"electron_mass_mₑ": 0.76, "electron_masses_by_direction_mₑ": {"at 2° from a": 0.42, "at 2° from the normal to the ab plane": 0.76, "along b": 3.9}, "electron_density_of_states_mass_mₑ": 1.7, "effective_density_of_conduction_states_at_300_K_per_cm3": 5.4e+19, "conduction_bottom_at": "near k = (0.01, 0.57, −0.01)", "distance_to_the_next_conduction_band_eV": 0.57, "hole_mass_mₑ": 0.93, "hole_masses_by_direction_mₑ": {"along b": 0.33, "at 4° from the normal to the bc plane": 8.1, "at 4° from c": 8.4}, "hole_density_of_states_mass_mₑ": 4.8, "effective_density_of_valence_states_at_300_K_per_cm3": 2.6e+20, "valence_top_at": "zone-boundary point k = (0.5, 0.5, 0)", "distance_to_the_next_valence_band_eV": 0.01}, "ground_state": {"method": "r²SCAN+rVV10", "program": "dft", "energy_above_hull_meV_per_atom": 27, "magnetic_order": "none"}, "notes_on_the_results": {"notes": ["The remaining notes are on the crystal's structure and ground state.", "The crystal's relaxation began in space group P-1 with 12 atoms in the primitive cell, and ended within 0.03 Å of the higher symmetry of space group C2/m."]}, "run_times": {"this_property": ["r²SCAN+rVV10 single point with band energies, 5 runs (12 atoms, 36 k-points): from 29 s (bands at 268 k-points) to 55 s (bands at 86 k-points) on 16 vCPUs (Intel Xeon), summing to 3.5 min.", "r²SCAN+rVV10 single point with band energies (12 atoms, 36 k-points, bands at 2 k-points): 16 s on 4 vCPUs (Intel Xeon).", "BoltzTraP2, band interpolation and Boltzmann transport (12 atoms, 4 bands, 603 irreducible k-points): 8 s on 4 vCPUs (AMD EPYC).", "Together these used 57 vCPU-minutes."]}}